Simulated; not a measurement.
{"material": "Pnma YScO₃(001) on Fm-3m Ag(110)", "what": "A dielectric film's permittivity, and the inverse capacitance of its ideal interface, calculated in r²SCAN+rVV10", "check_against_measurements": "The interface capacitance from this method failed its check against measurements, so it is only an ideal, abrupt interface's and shouldn't be taken for a real device's. On six measured capacitors it did worse than guessing, being about 60 m²/F too low for two of amorphous Al₂O₃, for which sapphire stood in, and from 7 too low to 9 too high for the others. The permittivities were far better than guessing, but also missed the bars that were set beforehand: the static one through a few crystals with soft modes, and the electronic one narrowly.", "cell": {"method": "Both lattices are from r²SCAN+rVV10 in VASP, and the electrode is strained to fit the film. This is the pair's smallest fit, whose faces needn't be those that would grow. The learned potential PET-MAD, with D3's dispersion, relaxed 32 placings and chose the endings and how the two lie. r²SCAN+rVV10 in our DFT code then relaxed the stack to 0.01 eV/Å, within any symmetry that it nearly had, and with the electrode's last 3 Å held where that potential left it. The DFT runs have no spin. It wasn't searched for unstable modes, and nothing tests whether the two would react.", "film": {"bulk_lattice_lengths_A": [5.715, 7.888, 5.417], "atoms": 90, "thickness_between_outer_atoms_A": 23.2, "plane_at_the_interface_before_relaxing": "3 O"}, "electrode": {"bulk_lattice_lengths_A": [4.083, 4.083, 4.083], "atoms": 28, "thickness_between_outer_atoms_A": 8.8, "plane_at_the_interface_before_relaxing": "4 Ag", "strain_in_the_plane": "−1.0% and −3.4%"}, "shortest_distance_across": "2.24 Å, from the electrode's Ag to the film's O"}, "definitions": "The permittivity is along the film's normal. For a film of thickness t, 1/C per area is t/(ε ε₀) plus this one interface's inverse capacitance, and a capacitor's other interface adds its own. t counts from where the film would begin if all its atoms had the density of its middle, and each Å by which that plane is moved into the film adds 11.29/ε m²/F. A negative value only means that the film acts thinner than t. The added oxide thickness is the same quantity in Å of SiO₂. The electrode's imperfect screening is included. A small part of that, the Fermi level's rise within its bands, was worked out from its levels outside the program. Here t counts from 1.49 Å above the electrode's highest atom. Our DFT code's own output counts t from the input's dielectric_boundary, midway between the two sides, and lacks that small part, so it prints another value.", "with_relaxed_ions": {"method": "r²SCAN+rVV10, on 5×4 k-points with 0.15 eV of Gaussian smearing. A charged sheet over the film draws in 3×10¹² electrons per cm², and the values come from a straight line through the potential's change in the film. The ions relax in its field, at 0 K, with the film free along its normal and in shear but clamped in its plane. Constant forces cancel those that the first relaxation left.", "program": "Our DFT code (PAW, 500 eV)", "known_error": "The permittivity was a median of 4% from measurements at room temperature, on 39 crystals, but four of the five measured above 30 came out 18 to 110% too high. The inverse capacitance failed its check, and in trials on about 40 stacks a thicker film, a tighter relaxation or an electrode's finer k-mesh moved it by up to 0.8 m²/F, but for one that then fell into another structure.", "warnings": ["Some of these results are doubtful; see the notes after them."], "errors_from_the_lines_bend_and_any_leak_alone": {"permittivity": 2.0, "inverse_capacitance_m2_per_F": 0.4}, "static_permittivity": 24.0, "inverse_interface_capacitance_m2_per_F": -0.4, "added_oxide_thickness_A": -0.1, "notes_on_the_results": {"warnings": ["The gate stack's results may be inaccurate because the permittivity varies by 7.4% near the middle of the film. Use a thicker film of one material."]}}, "with_frozen_ions": {"method": "r²SCAN+rVV10, on 5×4 k-points with 0.15 eV of Gaussian smearing. A charged sheet over the film draws in 3×10¹² electrons per cm², and the values come from a straight line through the potential's change in the film. The ions are frozen.", "program": "Our DFT code (PAW, 500 eV)", "known_error": "The permittivity was 5% too high on average, against 36 measured crystals. This inverse capacitance wasn't compared with measurements. A k-mesh twice as fine moved it by up to 0.3 m²/F on ten electrodes. VASP repeated it within 0.5 on five of the six stacks that had a value in both codes.", "errors_from_the_lines_bend_and_any_leak_alone": {"permittivity": 0.005, "inverse_capacitance_m2_per_F": 0.04}, "electronic_permittivity": 4.44, "inverse_interface_capacitance_m2_per_F": 1.1, "added_oxide_thickness_A": 0.4}, "bulk_crystal": {"method": "The dielectric response of the film's bulk crystal in r²SCAN+rVV10, along the film's normal, at 0 K and in a fixed cell", "program": "our DFT code", "known_error": "Against measurements, the electronic value was 5% too high on average (41 crystals). The static one was a median of 5% off (43), but up to 60% too high where a mode is soft, and over three times too high in rutile.", "warnings": ["Some of these results are doubtful; see the notes after them."], "pressure_at_this_lattice_GPa": -0.9, "static_permittivity": 23.9, "electronic_permittivity": 4.44, "notes_on_the_results": {"warnings": ["The static dielectric tensor may be off by 0.1% because a polar mode is soft. Rerun with .accuracy('high') and without any SCF tolerance, then compare the two tensors."]}}, "structure": {"about": "As relaxed above. The first 90 atoms are the film's.", "cell_in_the_plane_A": [[5.715, 0.0], [0.0, 7.888]], "symbols": "O O O Y Sc Sc Y O O O O O O Y Sc Sc Y O O O O O O Y Sc Sc Y O O O O O O Y Sc Sc Y O O O O O O Y Sc Sc Y O O O O O O Y Sc Sc Y O O O O O O Y Sc Sc Y O O O O O O Y Sc Sc Y O O O O O O Y Sc Sc Y O O O Ag Ag Ag Ag Ag Ag Ag Ag Ag Ag Ag Ag Ag Ag Ag Ag Ag Ag Ag Ag Ag Ag Ag Ag Ag Ag Ag Ag", "positions_A": "1.83 3.76 40.00; 1.83 0.19 40.00; 0.08 5.92 39.73; 2.83 1.97 39.28; -0.03 7.85 39.21; -0.03 3.99 39.21; 2.35 5.92 39.25; 5.10 1.97 38.96; 3.82 4.49 38.16; 3.82 7.35 38.16; 0.83 4.37 37.45; 0.83 7.47 37.45; 2.29 1.97 37.21; 5.10 5.92 36.68; 2.65 7.87 36.52; 2.65 3.96 36.52; 0.15 1.97 36.40; 2.94 5.92 35.82; 4.36 3.38 35.48; 4.36 0.57 35.48; 1.51 3.39 34.86; 1.51 0.56 34.86; 0.08 5.92 34.53; 2.99 1.97 33.92; -0.24 0.00 33.83; -0.24 3.95 33.83; 2.25 5.92 33.70; 5.16 1.97 33.12; 3.72 4.48 32.80; 3.72 7.36 32.80; 0.87 4.48 32.16; 0.87 7.36 32.16; 2.30 1.97 31.81; 5.11 5.92 31.23; 2.62 0.00 31.12; 2.62 3.95 31.12; 0.13 1.97 31.02; 2.94 5.92 30.43; 4.37 3.42 30.10; 4.37 0.53 30.10; 1.52 3.42 29.45; 1.52 0.53 29.45; 0.08 5.92 29.12; 2.99 1.97 28.53; -0.24 0.00 28.42; -0.24 3.95 28.42; 2.25 5.92 28.32; 5.16 1.97 27.73; 3.73 4.48 27.40; 3.73 7.36 27.40; 0.86 4.48 26.75; 0.86 7.36 26.75; 2.30 1.97 26.42; 5.11 5.92 25.83; 2.62 0.00 25.72; 2.62 3.95 25.72; 0.13 1.97 25.61; 2.94 5.92 25.04; 4.36 3.41 24.68; 4.36 0.54 24.68; 1.51 3.41 24.05; 1.51 0.54 24.05; 0.07 5.92 23.72; 2.99 1.97 23.14; -0.24 0.00 23.02; -0.24 3.95 23.02; 2.25 5.92 22.92; 5.16 1.97 22.30; 3.71 4.48 22.01; 3.71 7.35 22.01; 0.91 4.50 21.37; 0.91 7.34 21.37; 2.31 1.97 20.99; 5.10 5.92 20.43; 2.62 0.02 20.33; 2.62 3.93 20.33; 0.14 1.97 20.19; 2.92 5.92 19.63; 4.53 3.67 19.52; 4.53 0.28 19.52; 1.49 3.41 18.59; 1.49 0.54 18.59; 0.10 5.92 18.09; 2.74 1.97 17.32; 5.30 0.03 17.73; 5.30 3.92 17.73; 2.32 5.92 17.59; 4.97 1.97 17.34; 3.45 4.19 16.83; 3.45 7.65 16.83; 1.40 3.95 6.00; 2.83 1.97 7.40; 1.41 3.95 8.92; 2.84 1.97 10.38; 1.40 3.92 11.85; 2.82 1.97 13.40; 1.40 3.97 14.79; 1.40 0.00 6.00; 2.83 5.92 7.40; 1.41 0.00 8.92; 2.84 5.92 10.38; 1.40 0.03 11.85; 2.82 5.92 13.29; 1.40 7.87 14.79; 4.26 3.95 6.00; 5.69 1.97 7.40; 4.26 3.95 8.92; 5.70 1.97 10.38; 4.27 3.93 11.89; 5.69 1.97 13.41; 4.28 4.00 14.75; 4.26 0.00 6.00; 5.69 5.92 7.40; 4.26 0.00 8.92; 5.70 5.92 10.38; 4.27 0.02 11.89; 5.71 5.92 13.34; 4.28 7.84 14.75"}, "run_times": ["structure search with the learned potential PET-MAD and D3 (118 atoms): 235 s on 16 vCPUs (AMD EPYC).", "r²SCAN+rVV10 relaxation of the stack in our DFT code (118 atoms): 489 s on 16 vCPUs (AMD EPYC).", "r²SCAN+rVV10 gating of the stack with frozen ions in our DFT code (118 atoms): 724 s on 16 vCPUs (AMD EPYC).", "r²SCAN+rVV10 gating of the stack with relaxed ions in our DFT code (118 atoms): 1,977 s on 32 vCPUs (AMD EPYC).", "r²SCAN+rVV10 dielectric response of the bulk crystal in our DFT code (20 atoms): 73 s on 16 vCPUs (AMD EPYC)."]}